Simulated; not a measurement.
{"formula": "C12H8CoCuN8O4", "space_group": "C2/c", "property": "Bader charges", "method": {"name": "r²SCAN+rVV10, with Bader's analysis of the density", "program": "our DFT code", "known_error": "In our tests on over 100 crystals, our DFT code's and VASP's mean charges of an element differed by 0.01 e in the median, and by about 0.3 e at most, in perchlorates, where our DFT code's match a calculation with all the electrons."}, "notes": ["Sites are numbered by element in the order of the structure's list, and are given only where an element's atoms differ by 0.05 e or more.", "A Bader charge is not an oxidation state: in a salt it's usually smaller, and in an alloy it also counts how the atoms share the space.", "Our own script averages the atoms' charges, and gives any maximum of the density on a bond between two like atoms of a non-metal or metalloid to those atoms.", "The remaining notes are on the crystal's structure and ground state.", "r²SCAN makes azides too stable beside N₂. So an azide can seem stable though the real one would release energy by giving off N₂.", "Without a U, the gap in r²SCAN+rVV10 of a compound with moments on an open d shell can be several times too narrow.", "r²SCAN+rVV10 can choose the wrong magnetic order, or give one to a crystal that really has none."], "caution": "Some of these results are doubtful; see the notes after them.", "structure": {"cell": {"a": 12.612, "b": 13.491, "c": 10.358, "beta": 105.87}, "sites": [["Cu", "4a", 0, 0, 0], ["Co", "4e", 0, 0.145, 0.25], ["C", "8f", 0.1337, 0.3419, 0.3055], ["C", "8f", 0.1383, 0.0429, 0.8176], ["C", "8f", 0.1928, 0.2267, 0.1766], ["C", "8f", 0.2114, 0.4103, 0.2904], ["C", "8f", 0.2194, 0.1149, 0.7886], ["C", "8f", 0.2272, 0.2096, 0.8428], ["O", "8f", 0.1045, 0.0639, 0.9187], ["O", "8f", 0.1112, 0.0303, 0.2409], ["N", "8f", 0.0289, 0.2745, 0.5851], ["N", "8f", 0.0374, 0.2054, 0.5245], ["N", "8f", 0.0468, 0.134, 0.4577], ["N", "8f", 0.1222, 0.2521, 0.2471], ["H", "8f", 0.0775, 0.3592, 0.3649], ["H", "8f", 0.171, 0.2334, 0.8989], ["H", "8f", 0.1827, 0.1533, 0.1329], ["H", "8f", 0.217, 0.4824, 0.3376]], "relaxed_in": "r²SCAN+rVV10", "starting_structure": "a measured one from the Crystallography Open Database"}, "values": {"mean_charges_e": null}, "ground_state": {"method": "r²SCAN+rVV10", "program": "our DFT code", "energy_above_hull_meV_per_atom": 301, "magnetic_order": "ferromagnetic", "kind_of_order_is_decided_in_this_method": false}, "notes_on_the_results": {"notes": ["A run for this analysis departs from the ground state's: a moment differs by 1.54 μB. So one of the two isn't converged, or they are in different states. For that reason its figures, which follow, don't count as the crystal's values.", "Bader charges, in e, as each element's mean: Cu +1.21, Co +1.24, C +0.46, O −1.24, N −0.47 and H +0.10.", "Where an element's atoms differ, their charges by site are: C1 +0.52, C2 +1.73, C3 +0.52, C4 +0.00, C5 −0.02, C6 +0.00, N1 +0.02, N2 −0.20, N3 −0.40 and N4 −1.31.", "The atoms' regions have mean volumes, in Å³, of: Cu 10.1, Co 9.5, C 9.6, O 14.3, N 13.8 and H 5.9. They leave out 18% of the cell, where the density is under 0.001 electrons per bohr³.", "The remaining notes are on the crystal's structure and ground state.", "The magnetic order is undecided, since the lowest states are too close to rank with confidence."]}, "run_times": {"this_property": ["Our DFT code, r²SCAN+rVV10 single point with Bader charges (68 atoms, 45 k-points, spin-polarised): 3.5 min on 16 vCPUs (AMD EPYC)."]}}